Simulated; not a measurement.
{"formula": "Nb2RuTe4", "space_group": "C2/m", "property": "band gap", "method": {"name": "HSE06, without phonons or spin–orbit coupling, but for the values that name the coupling", "program": "dft", "known_error": "In our tests HSE06 closed several narrow gaps, of up to 0.3 eV, and an optical one of 0.75 eV. A zero can also be false where the real crystal has a lower symmetry."}, "notes": ["The calculation keeps the crystal's symmetry, so it could miss a gap that needs orbitals or charges to order, or atoms to pair."], "values": {"band_gap_eV": 0.0, "band_gap_with_spin_orbit_eV": 0.0}, "structure": {"cell": {"a": 14.182, "b": 3.781, "c": 6.734, "beta": 116.23}, "sites": [["Ru", "2a", 0, 0, 0], ["Nb", "4i", 0.2575, 0, 0.3257], ["Te", "4i", 0.0951, 0, 0.439], ["Te", "4i", 0.3665, 0, 0.0249]], "relaxed_in": "r²SCAN", "starting_structure": "a calculated one from the Alexandria database"}, "ground_state": {"method": "r²SCAN", "program": "dft", "energy_above_hull_meV_per_atom": 95, "band_gap_eV": 0.0, "band_gap_with_spin_orbit_eV": 0.0, "magnetic_order": "none"}, "notes_on_the_results": {"notes": ["When HSE06 is made self-consistent with spin–orbit coupling, there is still no gap."]}, "run_times": {"this_property": ["HSE06 single point with band energies (7 atoms, 108 k-points, bands at 10 k-points): 40 s on 16 vCPUs (Intel Xeon).", "HSE06 single point (7 atoms, 108 k-points): 18 s on 16 vCPUs (AMD EPYC).", "r²SCAN+SOC single point with band energies (7 atoms, 200 k-points, with a search for the band edges over many further k-points): 16 s on 16 vCPUs (AMD EPYC).", "HSE06+SOC single point with band energies (7 atoms, 108 k-points, bands at 5 k-points): 3.9 min on 16 vCPUs (AMD EPYC).", "Together these used 82 vCPU-minutes."]}}